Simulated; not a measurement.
{"property": "adsorption energy beyond DFT", "adsorbate": "SiCl4", "adsorbate_name": "silicon tetrachloride", "adsorbate_formula": "Cl4Si", "surface": "TiN(111), with a full layer of O in the places of the next N", "series": ["Adsorption of the chlorosilanes on TiN(111), with a full layer of O in the places of the next N, changing the number of Cl", "Adsorption of the methylchlorosilanes on TiN(111), with a full layer of O in the places of the next N, changing the number of Cl", "Adsorption of the compounds SiX4 on TiN(111), with a full layer of O in the places of the next N, changing the ligands", "Adsorption of the compounds MCl4 on TiN(111), with a full layer of O in the places of the next N, changing the central atom M", "Adsorption of SiCl4 on TiN(111), changing how the surface is ended"], "definition": "The energy of the slab with one adsorbate, less those of the relaxed clean slab and the free adsorbate, so that a negative one means binding. It has no zero-point, thermal or spin–orbit term.", "slab": "The slab was cut from the bulk crystal, with 7 atomic layers, of which 4 are Ti. The lowest 3 are held at the bulk's places. A held layer of O covers its back. Its cell has 48 Ti, 36 N and 24 O, and one adsorbate on one side, which is 1.08 per nm².", "structures": "A value beyond DFT is from single points on r²SCAN+rVV10's lattice and structures, and not at its own minimum. The structure with the adsorbate is the lowest found in which it stays whole, from poses that learned potentials proposed. No atom of it is within bonding distance of the surface, and it has no ordinary hydrogen bond.", "methods": {"RPA": "Exact exchange and the RPA's correlation on PBEsol's orbitals, with PAW, cutoffs of 570 eV for the orbitals and 200 eV for the response, and the DFT code's own corrections for that cutoff and for the mesh. It takes the whole slab, without spin, in a cell 28 Å high, with a shifted 2×2 mesh, and the free adsorbate in a box. The slab has Fermi–Dirac smearing of 0.1 eV.", "the functionals": "Plane-wave PAW DFT, with a dipole correction and Gaussian smearing of 0.2 eV, extrapolated to none. r²SCAN+rVV10 relaxed the slabs at a cutoff of 570 eV with a shifted 2×2 mesh, and their energies are single points with a shifted 3×3 mesh. rev-vdW-DF2 and vdW-DF2 each relaxed the lowest structure and its references again, with no search of its own (so a looser form may be lower in it) and with the slab scaled to its own lattice, at 510 eV (570 for vdW-DF2). The free adsorbate is in a box, at Γ with 0.01 eV of smearing. The DFT code's cutoffs are the middle of a smooth edge, and its single points have its search for lower electronic states. The slab's runs have no spin."}, "known_errors": {"beyond DFT": "This sort of face and adsorbate is unchecked against measurements. In tests of convergence alone, a finer mesh or a higher response cutoff moved the RPA by 0.01 eV (1%) on average.", "the functionals": "This sort of face wasn't checked against measurements. On others r²SCAN+rVV10 mostly bound small adsorbates too strongly, with mean errors of 23% for atoms, radicals and CO on bare metals, 31% for other molecules there and 41% on bare conducting compounds. Against the RPA on its own structures, on Cu, Ru, Mo and TiN, r²SCAN+rVV10 bound molecules more strongly by 0.42 eV on average (44%, in 38 cases), and atoms and radicals by 0.45 eV (12%, in 17). rev-vdW-DF2 did so by 21% and 13%. In 70 random cases, two searches that were at least as thorough as this one differed by over 0.05 eV in five (by up to 1.2 eV, or about 50%), and in a sixth only one of them found a minimum with the molecule whole. So a lower structure is missed in a few per cent or more. In 25 cases, 1.3 to 2 times the area moved the energy by 0.02 eV on average (1%), and 0.19 at most. On ten metallic faces two more held layers moved CO's and O's energies by 0.06 eV on average (2%), and by 0.13 at most."}, "notes": ["The full, ordered layer is an idealised ending."], "adsorption_energy_eV": {"RPA": -0.37, "r²SCAN+rVV10": -0.43, "rev-vdW-DF2": -0.36, "vdW-DF2": -0.4}, "agreement": "All the methods agree on the sign.", "structure": {"about": "In Å, from the slab's nearest atom, with z along the outward normal.", "cell_ang": [[10.347, 0.0, 0.0], [-5.174, 8.961, 0.0], [0.0, 0.0, 30.0]], "adsorbate": ["Si -3.42 0.00 3.61", "Cl -4.38 -1.66 2.94", "Cl -4.38 1.65 2.94", "Cl -3.41 0.00 5.63", "Cl -1.52 0.00 2.92"], "nearest_atoms_of_the_slab": ["O 0.00 0.00 0.00", "O -5.18 -2.99 0.00", "O -5.18 2.99 0.00", "O -2.59 -1.49 0.00", "O -2.59 1.49 0.00", "O -5.18 0.00 0.00", "Ti -1.72 0.01 -0.92", "Ti -4.31 -1.48 -0.92", "Ti -4.31 1.51 -0.92", "O 0.00 -2.99 0.00"]}, "run_times": ["the RPA on PBEsol's orbitals, in the DFT code, 2 runs (108 to 113 atoms): 216 to 225 s each on one H200.", "the RPA on PBEsol's orbitals, for the free adsorbate, in the DFT code (5 atoms): 21 s on one H100."]}